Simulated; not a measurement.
{"formula": "SrCu3O4", "space_group": "Cmmm", "property": "band gap", "method": {"name": "HSE06, without phonons or spin–orbit coupling", "program": "dft", "known_error": "In our tests on nine magnetic oxides of copper, HSE06's gap was always wider than the measured one, by 1.4 eV on average."}, "notes": ["Whether the gap is direct is judged in the zone of the magnetic cell, which is twice as large as the crystal's primitive cell and folds its bands.", "Excitations within a partly filled d shell can absorb light far below this gap.", "The remaining notes are on the crystal's structure and ground state.", "r²SCAN can choose the wrong magnetic order, or give one to a crystal that really has none."], "structure": {"cell": {"a": 5.468, "b": 10.918, "c": 3.559}, "sites": [["Sr", "2a", 0, 0, 0], ["Cu", "2c", 0.5, 0, 0.5], ["Cu", "4j", 0, 0.249, 0.5], ["O", "8q", 0.2525, 0.126, 0.5]], "relaxed_in": "r²SCAN", "starting_structure": "a calculated one, made by putting other elements into a structure from the Materials Project or the Crystallography Open Database and relaxing it with the learned potential PET-OMat"}, "values": {"band_gap_eV": 2.79, "gap_type": "indirect", "least_direct_gap_eV": 3.36, "sizes_of_the_largest_moments_within_atomic_spheres_μB": {"Cu": 0.69}}, "ground_state": {"method": "r²SCAN", "program": "dft", "energy_above_hull_meV_per_atom": 27, "band_gap_eV": 0.65, "magnetic_order": "antiferromagnetic"}, "run_times": {"this_property": ["HSE06 single point with band energies (16 atoms, 45 k-points, bands at 4 k-points, spin-polarised): 2.6 min on 16 vCPUs (AMD EPYC)."]}}